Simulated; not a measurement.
{"formula": "AgInO2", "space_group": "R-3m", "property": "relaxed structure and ground state", "method": {"name": "LAK", "program": "VASP 6.6.1", "in_general": "The crystal is relaxed with density functional theory in VASP, a plane-wave PAW code, using LAK, a meta-GGA functional, with spin. DFT starts from a learned potential's guess (PET-MAD or PET-OMat) where that lies near the starting structure, and from the starting structure too where the guess goes far. A few collinear magnetic orders are tried wherever a moment survives, and the relaxation keeps the starting symmetry unless such an order lowers it. All this is at 0 K, for perfectly ordered crystals, without zero-point energy, spin–orbit coupling, a Hubbard U or long-range dispersion forces. VASP gives the energies, forces and stresses, and our own optimiser moves the atoms and the cell, with the stress corrected for the finite cutoff."}, "structure": {"cell": {"a": 3.332, "c": 19.183}, "sites": [["Ag", "3a", 0, 0, 0], ["In", "3b", 0, 0, 0.5], ["O", "6c", 0, 0, 0.1106]], "relaxed_in": "LAK", "starting_structure": "a measured one from the Crystallography Open Database", "before_relaxation": {"space_group": "R-3m", "cell": {"a": 3.277, "c": 18.878}, "sites": [["Ag", "3a", 0, 0, 0], ["In", "3b", 0, 0, 0.5], ["O", "6c", 0, 0, 0.11]]}}, "values": {"volume_Å3_per_atom": 15.37, "density_g_per_cm3": 6.88, "formation_energy_eV_per_atom": -1.392, "band_gap_eV": 0.89, "least_direct_gap_eV": 1.61, "magnetic_order": "none"}, "measured": ["Measured at an unlisted temperature: a = 3.277 Å and c = 18.878 Å (Köhler and Jansen, Journal of Solid State Chemistry, 1987; COD 1509397). The relaxed volume is 5.1% larger. In the measured cell, the relaxed fractional coordinates put every atom within 0.02 Å of its measured place."], "notes_on_the_results": {"notes": ["Relaxed AgInO₂: space group R-3m, 4 atoms in the primitive cell, 15.37 Å³ per atom, 6.88 g/cm³", "Neighbours: Ag has 2 O at 2.12 Å (180° apart). In has 6 O at 2.20 Å [InO₆ octahedron, angles 82 to 98°]. O has 1 Ag at 2.12 Å and 3 In at 2.20 Å. The shortest Ag–Ag distance is 3.33 Å, In–In 3.33 Å and Ag–In 3.73 Å.", "Formation energy: −1.392 eV per atom, from fcc Ag (space group Fm-3m), tetragonal In (space group I4/mmm) and O₂ molecules.", "Magnetism: no moments. No lower state came from starting with parallel or opposed spins.", "Band gap (LAK): 0.89 eV, indirect, from a point near k = (0.17, 0.42, 1) to Γ. The least direct gap is 1.61 eV, at Γ. Here k is in the reciprocal axes of the conventional cell."]}, "run_times": {"this_calculation": ["VASP, LAK single point, 6 runs: from 44 s (4 atoms, 200 k-points, light settings) to 4.0 min (8 atoms, 100 k-points, spin-polarised, light settings) on 4 vCPUs (AMD EPYC), summing to 8.7 min.", "The learned potential PET-OMat, finite-difference Hessian to precondition DFT's relaxation (4 atoms): 8 s on 4 vCPUs (AMD EPYC).", "VASP, LAK relaxation (4 atoms, 196 k-points, 3 steps): 2.2 min on 4 vCPUs (AMD EPYC).", "VASP, LAK single point with band energies (4 atoms, 432 k-points, bands at 247 k-points): 4.5 min on 4 vCPUs (AMD EPYC).", "Together these used 62 vCPU-minutes."]}}